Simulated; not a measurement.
{"formula": "ScZrPd", "space_group": "Cmcm", "property": "orbital make-up of the electronic states", "method": {"name": "r²SCAN, with Löwdin's projections of the states", "program": "our DFT code", "known_error": "In our tests on 61 crystals, our DFT code and VASP agreed within 0.05 eV on a centre and 1 point on a share nine times in ten, but another choice of orbitals often changes a share by 10 to 60% of itself, and typically moves a centre by 0.1 eV, or by 0.3 for an early metal's d and 0.7 for a metal's p."}, "notes": ["Our DFT code projects the states on free atoms' orbitals, made orthogonal by Löwdin's method, and our own script averages over energy, so counts and shares are approximate.", "A shell's centre is the mean energy of the middle 80% of its filled states, over all its element's atoms, and its marks are the means around their 10% and 90% points. Its count includes its share of the bonds, so a formally empty shell has one too.", "Energies are from the Fermi level, and states are counted down to −12 eV, or −17 for Sc 3d and Zr 4d. A shell may have gaps between its marks, so its centre is a mean and needn't be a level. Weight in a distant band can pull a mark far out, and the centre too.", "Densities of states are of both spins, and are converged to about 5%, except beside narrow peaks and in dips. Those at the Fermi level are averaged over about 0.1 eV, so beside a steep edge they take in its tail.", "The rest of the states lies in shells that aren't named, such as most elements' outer s, or in no orbital, as between the atoms. Most metals' empty p shells aren't projected on, so their neighbours' counts and shares take in part of that weight.", "The d shell of Sc is wide enough to take in part of the neighbours' states, so its weight in the filled states and at the Fermi level can be too high."], "structure": {"cell": {"a": 3.484, "b": 14.448, "c": 4.64}, "sites": [["Sc", "4c", 0, 0.076, 0.25], ["Zr", "4c", 0, 0.7597, 0.25], ["Pd", "4c", 0, 0.4212, 0.25]], "relaxed_in": "r²SCAN", "starting_structure": "a calculated one from the Alexandria database"}, "values": {"filled_shells": {"Sc 3d": {"electrons_per_atom": 1.7, "centre_eV": -1.99, "lower_mark_eV": -4.3, "upper_mark_eV": -0.3}, "Zr 4d": {"electrons_per_atom": 3.2, "centre_eV": -1.47, "lower_mark_eV": -3.7, "upper_mark_eV": -0.2}, "Pd 4d": {"electrons_per_atom": 9.2, "centre_eV": -3.71, "lower_mark_eV": -4.4, "upper_mark_eV": -2.7}}, "states_at_the_fermi_level_per_eV_per_atom": 0.74, "mean_states_per_eV_per_atom_in_ranges_from_the_fermi_level": {"−1.5 to 0 eV": 0.77, "−0.3 to 0 eV": 0.87, "0 to 0.3 eV": 0.73, "0 to 1.5 eV": 1.14}, "shares_at_the_fermi_level_percent": {"Zr 4d": 50, "Sc 3d": 26, "Pd 4d": 6, "the rest": 17}, "states_at_the_fermi_level_per_eV_per_atom_of_its_element": {"Sc 3d": 0.58, "Zr 4d": 1.11, "Pd 4d": 0.14}}, "ground_state": {"method": "r²SCAN", "program": "our DFT code", "energy_above_hull_meV_per_atom": 73, "magnetic_order": "none"}, "notes_on_the_results": {"notes": ["Within 1.5 eV of the Fermi level the density of states, per eV and atom and averaged over about 0.1 eV, is highest (1.40) at +1.05 eV. Within 1.5 eV of the Fermi level it is lowest (0.59) at −1.40 eV."]}, "run_times": {"this_property": ["Our DFT code, r²SCAN single point with density of states (6 atoms, 968 k-points, 5,054-point k-mesh for the density of states): 17 s on 16 vCPUs (AMD EPYC)."]}}